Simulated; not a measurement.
{"formula": "Ag3Au2Ga3", "space_group": "Cmcm", "property": "orbital make-up of the electronic states", "method": {"name": "r²SCAN, with Löwdin's projections of the states", "program": "our DFT code", "known_error": "In our tests on 61 crystals, our DFT code and VASP agreed within 0.05 eV on a centre and 1 point on a share nine times in ten, but another choice of orbitals often changes a share by 10 to 60% of itself, and typically moves a centre by 0.1 eV, or by 0.3 for an early metal's d and 0.7 for a metal's p."}, "notes": ["Our DFT code projects the states on free atoms' orbitals, made orthogonal by Löwdin's method, and our own script averages over energy, so counts and shares are approximate.", "A shell's centre is the mean energy of the middle 80% of its filled states, over all its element's atoms, and its marks are the means around their 10% and 90% points. Its count includes its share of the bonds, so a formally empty shell has one too.", "Energies are from the Fermi level, and states are counted down to −12 eV, or −17 for Ga 4s and Ga 4p. A shell may have gaps between its marks, so its centre is a mean and needn't be a level. Weight in a distant band can pull a mark far out, and the centre too.", "Densities of states are of both spins, and are converged to about 5%, except beside narrow peaks and in dips. Those at the Fermi level are averaged over about 0.1 eV, so beside a steep edge they take in its tail.", "The rest of the states lies in shells that aren't named, such as most elements' outer s, or in no orbital, as between the atoms. Most metals' empty p shells aren't projected on, so their neighbours' counts and shares take in part of that weight.", "These states are calculated without spin–orbit coupling, which would split Au 5d."], "values": {"filled_shells": {"Ag 4d": {"electrons_per_atom": 9.8, "centre_eV": -5.0, "lower_mark_eV": -6.3, "upper_mark_eV": -3.7}, "Au 5d": {"electrons_per_atom": 9.6, "centre_eV": -5.22, "lower_mark_eV": -6.7, "upper_mark_eV": -3.5}, "Ga 4s": {"electrons_per_atom": 1.3, "centre_eV": -6.57, "lower_mark_eV": -9.8, "upper_mark_eV": -1.4}, "Ga 4p": {"electrons_per_atom": 2.3, "centre_eV": -3.96, "lower_mark_eV": -8.0, "upper_mark_eV": -0.7}}, "states_at_the_fermi_level_per_eV_per_atom": 0.26, "mean_states_per_eV_per_atom_in_ranges_from_the_fermi_level": {"−1.5 to 0 eV": 0.29, "−0.3 to 0 eV": 0.24, "0 to 0.3 eV": 0.29, "0 to 1.5 eV": 0.26}, "shares_at_the_fermi_level_percent": {"Ga 4p": 49, "Ga 4s": 14, "Au 5d": 7, "Ag 4d": 7, "the rest": 23}, "states_at_the_fermi_level_per_eV_per_atom_of_its_element": {"Ag 4d": 0.05, "Au 5d": 0.076, "Ga 4s": 0.093, "Ga 4p": 0.34}}, "structure": {"cell": {"a": 3.091, "b": 10.553, "c": 16.988}, "sites": [["Ag", "4c", 0, 0.1268, 0.25], ["Ag", "8f", 0, 0.4735, 0.1342], ["Au", "8f", 0, 0.2585, 0.6151], ["Ga", "4c", 0, 0.8595, 0.25], ["Ga", "8f", 0, 0.1201, 0.015]], "relaxed_in": "r²SCAN", "starting_structure": "a calculated one from the Alexandria database"}, "ground_state": {"method": "r²SCAN", "program": "our DFT code", "energy_above_hull_meV_per_atom": 68, "magnetic_order": "none"}, "notes_on_the_results": {"notes": ["Within 1.5 eV of the Fermi level the density of states, per eV and atom and averaged over about 0.1 eV, is highest (0.32) at −1.25 eV. Within 1.5 eV of the Fermi level it is lowest (0.21) at +1.30 eV."]}, "run_times": {"this_property": ["Our DFT code, r²SCAN single point with density of states (16 atoms, 432 k-points, 1,936-point k-mesh for the density of states): 2.6 min on 16 vCPUs (Intel Xeon)."]}}